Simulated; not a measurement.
{"formula": "Li3NiCoMnO6", "space_group": "C2", "property": "relaxed structure and ground state", "method": {"name": "r²SCAN+rVV10", "program": "dft", "in_general": "The crystal is relaxed with density functional theory in a plane-wave PAW code, using r²SCAN+rVV10, with spin. That is r²SCAN, a meta-GGA functional, with the nonlocal rVV10 term for dispersion forces. DFT starts from a learned potential's guess (PET-MAD or PET-OMat) where that lies near the starting structure, and from the starting structure too where the guess goes far. A few collinear magnetic orders are tried wherever a moment survives, and the relaxation keeps the starting symmetry unless such an order lowers it. All this is at 0 K, for perfectly ordered crystals, without zero-point energy, spin–orbit coupling or a Hubbard U.", "caveats": ["The real crystal has Ni, Co and Mn mixed on one site. This is an ordered model of it."]}, "caution": "Some of these results are doubtful; see the notes after them.", "structure": {"cell": {"a": 4.938, "b": 8.521, "c": 4.977, "beta": 109.42}, "sites": [["Li", "2a", 0, 0, 0], ["Li", "2a", 0, 0.3307, 0], ["Li", "2a", 0, 0.6702, 0], ["Ni", "2b", 0, 0.1665, 0.5], ["Co", "2b", 0, 0.8328, 0.5], ["Mn", "2b", 0, 0.499, 0.5], ["O", "4c", 0.2237, 0.6647, 0.7271], ["O", "4c", 0.2474, 0.4908, 0.2766], ["O", "4c", 0.2507, 0.3428, 0.7258]], "relaxed_in": "r²SCAN+rVV10", "starting_structure": "a calculated one from the Materials Project", "before_relaxation": {"space_group": "C2", "cell": {"a": 5.041, "b": 8.854, "c": 5.12, "beta": 108.85}, "sites": [["Li", "2a", 0, 0, 0], ["Li", "2a", 0, 0.3322, 0], ["Li", "2a", 0, 0.6652, 0], ["Ni", "2b", 0, 0.1656, 0.5], ["Co", "2b", 0, 0.8304, 0.5], ["Mn", "2b", 0, 0.4996, 0.5], ["O", "4c", 0.2273, 0.658, 0.7309], ["O", "4c", 0.2406, 0.496, 0.2742], ["O", "4c", 0.2451, 0.3435, 0.7255]]}}, "values": {"volume_Å3_per_atom": 8.23, "density_g_per_cm3": 4.87, "formation_energy_eV_per_atom": -1.938, "cohesive_energy_eV_per_atom": 4.88, "band_gap_eV": 1.68, "least_direct_gap_eV": 1.77, "magnetic_order": "antiferromagnetic", "net_spin_moment_μB_per_formula_unit": 0.0, "largest_atomic_spin_moment_μB": 2.53}, "notes_on_the_results": {"notes": ["Relaxed Li₃NiCoMnO₆: space group C2, 12 atoms in the primitive cell, 8.23 Å³ per atom, 4.87 g/cm³", "Neighbours: Li1, Li2 and Li3 have 6 O at 2.01 to 2.15 Å [LiO₆ octahedron, angles 83 to 97°]. Ni has 6 O (4 at 2.03 and 2 at 2.04 Å) [NiO₆ octahedron, angles 84 to 96°]. Co has 6 O (4 at 1.92 and 2 at 1.93 Å) [CoO₆ octahedron, angles 84 to 93°]. Mn has 6 O at 1.91 Å [MnO₆ octahedron, angles 84 to 93°]. O1, O2 and O3 have 1 Mn at 1.91 Å, 1 Co at 1.92 to 1.93 Å, 3 Li at 2.01 to 2.15 Å and 1 Ni at 2.03 to 2.04 Å. The shortest Li–Li distance is 2.81 Å, Ni–Mn 2.83 Å, Ni–Co 2.84 Å, Co–Mn 2.84 Å, Li–Co 2.85 Å, Li–Ni 2.85 Å and Li–Mn 2.86 Å.", "Formation energy: −1.938 eV per atom, from bcc Li (space group Im-3m), ferromagnetic fcc Ni (space group Fm-3m), ferromagnetic fcc Co (space group Fm-3m, lower in r²SCAN+rVV10 than its usual form), antiferromagnetic δ-Mn (space group Im-3m, lower in r²SCAN+rVV10 than its usual form) and O₂ molecules.", "Magnetism: antiferromagnetic, with no net moment. Spins are parallel out to 2.83 Å, and opposed in all of the Mn–Ni pairs at 2.85 Å. The spins form alternating (100) layers, 2.3 Å apart. The moments within atomic spheres, whose radii are about 0.4 of each atom's shortest bond and so grow with it, are Ni ±1.60, Mn ±2.53, O1 ±0.05, O2 ±0.05, O3 ±0.07 μB.", "This is the lowest state found from 18 collinear starts. On the structure relaxed from parallel spins, rougher runs with fewer k-points give the states these energies in meV per Ni or Mn atom, by the share of pairs that are opposed: 2/3 of Mn–Ni at 2.84 Å, half at 4.98 Å and all of Ni–Ni at 4.98 Å, −5.4; 2/3 of Mn–Ni at 2.84 Å, half at 4.98 Å and none of Ni–Ni at 4.98 Å, −5.4; this order (2/3 of Mn–Ni at 2.84 Å, all at 4.98 Å and none of Ni–Ni at 4.98 Å), −5.3; all of Mn–Ni at 2.84 Å, none at 4.98 Å and all of Ni–Ni at 4.98 Å, −4.1; Mn opposed to Ni (all of Mn–Ni at 2.84 Å, all at 4.98 Å and none of Ni–Ni at 4.98 Å), −3.7; parallel, 0. With each relaxed and with the full k-points, this state lies 6.7 meV per Ni or Mn atom below parallel spins. The order that is lowest in the list has no final run to set against this one, so the pattern of the opposed spins is in doubt. The list leaves out further states, from −5.2 up.", "Band gap (r²SCAN+rVV10): 1.68 eV, indirect. The least direct gap is 1.77 eV. That is in the zone of the magnetic cell, which is twice as large as the crystal's primitive cell and folds its bands."], "on_the_method": {"caveats": ["The order that is lowest in the list has no final run to set against this one, so the pattern of the opposed spins is in doubt."]}}, "run_times": {"this_calculation": ["r²SCAN+rVV10 single point, 21 runs: from 8 s (12 atoms, 63 k-points, spin-polarised, light settings) to 39 s (12 atoms, 100 k-points, spin-polarised) on 4 vCPUs, summing to 6.4 min.", "r²SCAN+rVV10 single point, 36 runs (spin-polarised): from 6 s (24 atoms, 32 k-points, light settings) to 55 s (24 atoms, 245 k-points) on 16 vCPUs, summing to 8.5 min.", "r²SCAN+rVV10 relaxation, 5 runs (spin-polarised): from 8 s (12 atoms, 100 k-points, 5 steps) to 39 s (24 atoms, 108 k-points, 7 steps) on 16 vCPUs (AMD EPYC), summing to 1.7 min.", "r²SCAN+rVV10 single point with band energies, 3 runs (24 atoms, 224 k-points, spin-polarised): from 45 s (bands at 124 k-points) to 49 s (bands at 10 k-points) on 16 vCPUs (AMD EPYC), summing to 2.4 min.", "Together these used 3.8 vCPU-hours."]}}